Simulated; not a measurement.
{"formula": "Ti2Pt2AlSb", "space_group": "I-42d", "property": "phonon spectrum", "method": {"name": "harmonic phonons by finite displacements in r²SCAN", "program": "The DFT code for the forces and phonopy 4.13 for the interpolation, with our own scripts for the force constants and sums", "known_error": "In our tests of r²SCAN on insulators without moments, the highest optical frequency at Γ, without any longitudinal shift, was typically 1.3% from the measured one (91 crystals) and the entropy at 298 K 1.2% (62), with nine in ten within about 6 and 4%, but one soft polar mode was 30% too low."}, "notes": ["The force constants are from frozen waves at 4 distinct wavevectors, on a superlattice that is at least 12 Å across.", "The LO–TO splitting is from Born charges and ε∞ found by perturbation theory with r²SCAN.", "The sums over the modes are given whether or not the crystal survives to each temperature, and leave out anharmonicity and thermal expansion.", "An instability between the calculated wavevectors could be missed, as could a weak one to a uniform strain.", "The Debye temperature is that of a Debye spectrum with the same mean frequency, and can lie far from the usual one, which rests on the sound waves.", "The dispersion's lines are in the reciprocal axes of the conventional cell, and run from Γ up to the wave that doubles the primitive cell. A point with * is interpolated, which is least sure for the lowest branches, and can make a real mode imaginary. At ζ = 0 the longitudinal modes have their shift for that direction.", "Wavevectors q are in the reciprocal axes of the conventional cell.", "The values leave out spin–orbit coupling.", "The remaining notes are on the crystal's structure and ground state.", "In an intermetallic compound, boride, carbide or silicide of a transition metal, the gap in r²SCAN can be too wide as well as too narrow.", "With spin–orbit coupling a gap in r²SCAN is usually too narrow, so it needn't be nearer the real one than the gap without."], "values": {"has_imaginary_modes": false, "highest_frequency_cm-1": 341, "optical_frequencies_at_gamma_cm-1": [97, 97, 107, 107, 112, 117, 128, 128, 145, 149, 149, 162, 167, 167, 181, 203, 203, 214, 214, 226, 226, 253, 253, 258, 259, 275, 275, 307, 308, 308, 335, 335, 341], "frequencies_at_zone_boundary_cm-1": {"q = (0, 0, 1)": [69, 69, 71, 71, 105, 105, 105, 105, 111, 111, 146, 146, 152, 152, 163, 163, 168, 168, 206, 206, 214, 214, 230, 230, 261, 261, 265, 265, 268, 268, 310, 310, 328, 328, 330, 330], "q = (1/2, 0, 1/2)": [70, 70, 79, 82, 95, 99, 110, 113, 115, 120, 126, 127, 158, 159, 169, 170, 177, 185, 204, 212, 221, 232, 232, 235, 253, 258, 258, 265, 276, 276, 294, 306, 311, 317, 335, 338], "q = (1/2, 1/2, 0)": [79, 79, 85, 85, 87, 87, 98, 98, 125, 125, 138, 138, 166, 166, 178, 178, 181, 181, 223, 223, 230, 230, 234, 234, 247, 247, 267, 267, 278, 278, 299, 299, 302, 302, 331, 331]}, "dispersion_cm-1": {"(ζ, 0, 0)": {"ζ = 0": [0, 0, 0, 97, 97, 107, 107, 112, 117, 127, 128, 145, 149, 149, 162, 167, 168, 181, 203, 204, 214, 226, 226, 231, 253, 258, 259, 259, 275, 278, 307, 308, 309, 335, 338, 341], "ζ = 1/2*": [69, 71, 81, 83, 95, 99, 104, 111, 117, 124, 125, 128, 156, 160, 165, 173, 176, 185, 204, 212, 228, 231, 234, 235, 247, 250, 263, 268, 275, 277, 295, 304, 310, 321, 332, 339], "ζ = 1": [69, 69, 71, 71, 105, 105, 105, 105, 111, 111, 146, 146, 152, 152, 163, 163, 168, 168, 206, 206, 214, 214, 230, 230, 261, 261, 265, 265, 268, 268, 310, 310, 328, 328, 330, 330]}, "(ζ, ζ, 0)": {"ζ = 0": [0, 0, 0, 97, 97, 107, 107, 112, 117, 127, 128, 145, 149, 149, 162, 167, 168, 181, 203, 204, 214, 226, 226, 231, 253, 258, 259, 259, 275, 278, 307, 308, 309, 335, 338, 341], "ζ = 1/4*": [43, 53, 88, 93, 93, 101, 102, 104, 113, 128, 131, 132, 158, 160, 165, 172, 178, 183, 213, 216, 221, 228, 229, 236, 248, 255, 256, 264, 273, 281, 300, 301, 309, 326, 330, 340], "ζ = 1/2": [79, 79, 85, 85, 87, 87, 98, 98, 125, 125, 138, 138, 166, 166, 178, 178, 181, 181, 223, 223, 230, 230, 234, 234, 247, 247, 267, 267, 278, 278, 299, 299, 302, 302, 331, 331]}, "(0, 0, ζ)": {"ζ = 0": [0, 0, 0, 97, 97, 107, 107, 112, 118, 127, 128, 145, 149, 149, 162, 167, 167, 182, 203, 203, 214, 214, 226, 253, 253, 254, 258, 259, 275, 275, 308, 308, 308, 335, 335, 341], "ζ = 1/2*": [38, 38, 63, 91, 91, 106, 106, 107, 110, 133, 138, 140, 151, 151, 164, 168, 168, 174, 205, 205, 214, 214, 220, 248, 257, 257, 257, 263, 273, 273, 309, 309, 315, 333, 333, 337], "ζ = 1": [69, 69, 71, 71, 105, 105, 105, 105, 111, 111, 146, 146, 152, 152, 163, 163, 168, 168, 206, 206, 214, 214, 230, 230, 261, 261, 265, 265, 268, 268, 310, 310, 328, 328, 330, 330]}}, "density_of_states": {"bin_width_cm-1": 20, "percent_of_modes": [0, 1, 2, 4, 10, 8, 9, 4, 11, 3, 6, 10, 7, 9, 3, 7, 7, 0]}, "mean_frequency_cm-1": 195, "mean_frequency_by_element_cm-1": {"Ti": 243, "Pt": 122, "Al": 288, "Sb": 154}, "debye_temperature_of_the_mean_frequency_K": 375, "widest_gap_cm-1": 18, "branch_groups": [{"branches": 18, "range_cm-1": [0, 185], "kinetic_energy_percent": {"Pt": 61, "Sb": 30}}, {"branches": 12, "range_cm-1": [203, 284], "kinetic_energy_percent": {"Ti": 76, "Al": 13}}, {"branches": 6, "range_cm-1": [292, 341], "kinetic_energy_percent": {"Al": 71, "Ti": 27}}], "zero_point_energy_meV_per_atom": 36.3, "vibrational_free_energy_meV_per_atom": {"50 K": 36, "100 K": 33, "200 K": 17, "298 K": -10, "600 K": -133, "1000 K": -355}, "vibrational_entropy_J_per_K_mol_atoms": {"50 K": 2.5, "100 K": 9.1, "200 K": 21.4, "298 K": 30.2, "600 K": 46.8, "1000 K": 59.4}, "isochoric_heat_capacity_J_per_K_mol_atoms": {"50 K": 5.6, "100 K": 13.8, "200 K": 20.8, "298 K": 22.9, "600 K": 24.4, "1000 K": 24.8}, "isochoric_specific_heat_at_298_K_J_per_g_K": 0.217, "mean_on_site_force_constant_N_per_m": {"Ti": 174, "Pt": 199, "Al": 136, "Sb": 188}, "rms_displacement_along_one_axis_at_298_K_Å": {"Ti": 0.066, "Pt": 0.064, "Al": 0.073, "Sb": 0.066}, "rms_displacement_along_one_axis_at_0_K_Å": {"Ti": 0.04, "Pt": 0.029, "Al": 0.048, "Sb": 0.032}, "rms_displacement_by_axis_at_298_K_Å": {"Ti": {"c": 0.065, "perpendicular to c": 0.066}, "Pt": {"c": 0.064, "perpendicular to c": 0.064}, "Al": {"c": 0.072, "perpendicular to c": 0.074}, "Sb": {"c": 0.067, "perpendicular to c": 0.066}}}, "structure": {"cell": {"a": 6.091, "c": 12.174}, "sites": [["Ti", "8c", 0, 0, 0.2446], ["Pt", "8d", 0.2363, 0.25, 0.125], ["Al", "4a", 0, 0, 0], ["Sb", "4b", 0, 0, 0.5]], "relaxed_in": "r²SCAN", "starting_structure": "a calculated one from the Open Quantum Materials Database"}, "ground_state": {"method": "r²SCAN", "program": "dft", "energy_above_hull_meV_per_atom": 0, "magnetic_order": "none"}, "notes_on_the_results": {"notes": ["The optical frequencies at Γ are without the shift of the longitudinal modes, which takes none above the highest.", "The zone's boundary is listed only where a wave doubles the cell. The softest mode there has 67% of its kinetic energy on Pt and 20% on Sb, and moves the atoms mostly perpendicular to c."]}, "run_times": {"this_property": ["r²SCAN single point (12 atoms, 256 k-points): 34 s on 4 vCPUs (AMD EPYC).", "r²SCAN single point, 45 runs: from 22 s (12 atoms, 256 k-points) to 81 s (24 atoms, 128 k-points) on 16 vCPUs (AMD EPYC), summing to 36 min.", "r²SCAN DFPT permittivity and Born charges with their ground state (12 atoms, 5×5×5 k-mesh, further k-points of its own for the field's response): 22 s on 16 vCPUs (AMD EPYC).", "phonopy, phonon spectrum and thermal properties from given force constants (12 atoms): 3 s on 4 vCPUs (AMD EPYC).", "phonopy, phonon density of states from given force constants (12 atoms): 2 s on 4 vCPUs (AMD EPYC).", "phonopy, phonon dispersion from given force constants (12 atoms): 2 s on 4 vCPUs (AMD EPYC).", "Together these used 9.7 vCPU-hours."]}}